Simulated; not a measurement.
{"formula": "FePt2Cu", "space_group": "Pmmm", "property": "magnetic moments under pressure", "method": {"name": "r²SCAN, from cells of slightly less and more volume with the shape and atoms relaxed, at 0 K", "program": "dft", "known_error": "In our tests of r²SCAN on three strongly magnetic metals, the net moment's fall with pressure was within 12% of the measured one in two of them, but three times too small in YFe₂, and in 29 crystals whose d ln m/d ln V was 1 or more, another meta-GGA found no magnetic order in half, and typically differed by a factor of two in the rest."}, "notes": ["The values leave out spin–orbit coupling.", "The remaining notes are on the crystal's structure and ground state.", "r²SCAN puts the magnetic metals Cr, Fe and Co too low in energy beside many of their compounds, so one that has been made can seem unstable, most of all where that element is among its competing phases.", "r²SCAN can give a metal moments that are too large, or that the real one lacks, and can choose the wrong order."], "caution": "The crystal's structure or ground state is in some doubt; see the notes after the results.", "values": {"log_moment_slope_with_log_volume": 0.36, "hydrostatic_bulk_modulus_GPa": 218}, "structure": {"cell": {"a": 2.77, "b": 3.555, "c": 5.562}, "sites": [["Fe", "1a", 0, 0, 0], ["Pt", "2t", 0.5, 0.5, 0.2511], ["Cu", "1c", 0, 0, 0.5]], "relaxed_in": "r²SCAN", "starting_structure": "a calculated one from the Alexandria database"}, "ground_state": {"method": "r²SCAN", "program": "dft", "energy_above_hull_meV_per_atom": 16, "magnetic_order": "ferromagnetic"}, "notes_on_the_results": {"notes": ["With 2% less and more volume (steps of 0.02 in ln V), and the shape and atoms relaxed, in the same magnetic order, the pressure changes by +4.58 and −4.14 GPa, which is a bulk modulus of 218 GPa. Each 1% of volume changes a by 0.34%, b by 0.34% and c by 0.32%.", "The integral of the spin density's size, which is 1.11 μB per atom, changes by −0.73% when squeezed and by +0.72% when stretched, so d ln m/d ln V is 0.36. The net moment changes by −0.026 and +0.026 μB per formula unit.", "The remaining notes are on the crystal's structure and ground state.", "The crystal lies 16 meV per atom above another structure of this formula, one from OQMD in space group I4/mmm."]}, "run_times": {"this_property": ["r²SCAN relaxation in a fixed cell, 8 runs (4 atoms, 3,780 k-points, spin-polarised): from 14 s (1 step) to 50 s (3 steps) on 16 vCPUs, summing to 4.6 min."]}}